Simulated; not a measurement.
{"formula": "KYGe2Cl8", "space_group": "P-1", "property": "relaxed structure and formation energy", "method": {"name": "r²SCAN+rVV10", "program": "dft"}, "notes": ["The hull is built from a list of measured and predicted phases of these elements, in the same method. Most of those were relaxed by a learned potential and then loosely by DFT, which in a few left the potential's cell as it was.", "In our tests the cohesive energies of 22 transition metals missed by 0.4 eV per atom on average, and a compound carries its elements' errors in proportion.", "A label such as Cl1 counts that element's sites, in the structure's order.", "Our list of phases has no other structure of this formula, so none was compared.", "The gap of a halide in r²SCAN+rVV10 is typically 25 to 35% too narrow, by our tests."], "structure": {"cell": {"a": 5.945, "b": 6.673, "c": 8.779, "alpha": 84.95, "beta": 89.04, "gamma": 88.31}, "sites": [["K", "1a", 0, 0, 0], ["Y", "1b", 0, 0, 0.5], ["Ge", "2i", 0.488, 0.4683, 0.2537], ["Cl", "2i", 0.2274, 0.8258, 0.291], ["Cl", "2i", 0.2472, 0.3321, 0.4623], ["Cl", "2i", 0.2769, 0.866, 0.7238], ["Cl", "2i", 0.258, 0.3767, 0.0669]], "relaxed_in": "r²SCAN+rVV10", "before_relaxation": {"source": "a calculated one from the Alexandria database", "space_group": "P-1", "cell": {"a": 6.32, "b": 6.885, "c": 8.933, "alpha": 86.68, "beta": 89.54, "gamma": 85.79}, "sites": [["K", "1a", 0, 0, 0], ["Y", "1b", 0, 0, 0.5], ["Ge", "2i", 0.4608, 0.4514, 0.2619], ["Cl", "2i", 0.2123, 0.8125, 0.2926], ["Cl", "2i", 0.2382, 0.3122, 0.4608], ["Cl", "2i", 0.2655, 0.8621, 0.719], ["Cl", "2i", 0.2776, 0.3567, 0.0605]]}}, "values": {"formation_energy_eV_per_atom": -1.729, "energy_above_hull_meV_per_atom": 60, "cohesive_energy_eV_per_atom": 3.72, "band_gap_eV": 3.8, "gap_is_direct": false, "least_direct_gap_eV": 3.91, "density_g_per_cm3": 2.67, "volume_Å3_per_atom": 28.9, "magnetic_order": "none", "dimensions_of_bonding": 3, "is_polar": false, "nearest_neighbours_Å": {"Ge–Cl": 2.29, "Y–Cl": 2.6, "K–Cl": 3.03}, "neighbours": {"K": "6 Cl (2 at 3.03 and 4 at 3.09 Å) [KCl₆ octahedron, angles 72 to 108°]", "Y": "6 Cl (2 at 2.60, 2 at 2.66 and 2 at 2.69 Å) [YCl₆ octahedron, angles 86 to 94°]", "Ge": "4 Cl at 2.29 to 2.85 Å [GeCl₄, all to one side, with angles of 83 to 169°; 2 more Cl at 3.27 to 3.36 Å]", "Cl1 and Cl3": "1 Y at 2.60 to 2.66 Å, 1 Ge at 2.59 to 2.85 Å and 1 K at 3.03 to 3.09 Å", "Cl2": "1 Ge at 2.43 Å and 1 Y at 2.69 Å", "Cl4": "1 Ge at 2.29 Å and 1 K at 3.09 Å"}, "lowest_mixture_of_other_formulas": [{"formula": "GeCl4", "space_group": "P2_1/c", "share_of_atoms": 0.417, "formation_energy_eV_per_atom": -1.155, "structure_is_from": "the Materials Project"}, {"formula": "KY2Cl7", "space_group": "P2_1/c", "share_of_atoms": 0.278, "formation_energy_eV_per_atom": -2.654, "structure_is_from": "the Materials Project"}, {"formula": "K2YCl5", "space_group": "Pnma", "share_of_atoms": 0.222, "formation_energy_eV_per_atom": -2.572, "structure_is_from": "the Materials Project"}, {"formula": "Ge", "share_of_atoms": 0.083}], "energy_above_that_mixture_meV_per_atom": 60}, "notes_on_the_results": {"notes": ["DFT reaches this structure both by itself and after a learned potential has taken the relaxation's first steps. No distortion of lower symmetry was looked for, except any that an order of spins or orbitals brings, so the crystal may be unstable against one.", "Through its 6 Cl, Y shares corners with 6 Ge. Through its 4 Cl, Ge shares corners with 3 Y. That count leaves out K.", "The formation energy is relative to bcc K, hcp Y (ferromagnetic in r²SCAN+rVV10, unlike the real metal; the moments lower that metal by about 40 meV per Y atom), diamond Ge and Cl₂ molecules.", "No moments survive from a start with parallel spins.", "The band gap is indirect, from the zone-boundary point k = (0, 0.5, 0.5) to the zone-boundary point k = (0, 0.5, 0). The least direct gap lies at the zone-boundary point k = (0.5, 0, 0.5). Here k is in the reciprocal axes of the conventional cell."], "on_the_method": {"known_error": "On compounds with a large volume per atom in our tests, it missed measured formation enthalpies by 0.06 eV per atom and volumes by 1.7% on average. Its competing phases and elements may have used any of our builds. Put on one zero, their energies agreed within 0.13 meV per atom in nine of ten, but about one magnetic run in fifty ended in another state."}}, "run_times": {"relaxation_and_ground_state": ["The learned potential PET-MAD, first guess at the structure, which DFT may not use (12 atoms): 17 s on 4 vCPUs (AMD EPYC).", "r²SCAN+rVV10 single point, 2 runs (12 atoms, spin-polarised): 9 s (24 k-points) and 10 s (32 k-points) on 16 vCPUs (Intel Xeon).", "r²SCAN+rVV10 relaxation, 4 runs (12 atoms): from 15 s (18 k-points, 6 steps) to 24 s (32 k-points, 11 steps) on 16 vCPUs (Intel Xeon), summing to 77 s.", "r²SCAN+rVV10 single point with band energies, 3 runs (12 atoms, 32 k-points): from 6 s (bands at 15 k-points) to 16 s (bands at 104 k-points) on 16 vCPUs (Intel Xeon), summing to 34 s.", "Together these used 36 vCPU-minutes."]}}